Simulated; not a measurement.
{"series": "Ir(CH3NC(CH3)NCH2)(CO)2* → Ir(CO)2* + CH3NC(CH3)NCH2*, on the clean faces of conductors", "what_changes": "the face", "about": "These values are gathered from the members' own records, and the series may have further members that aren't given here. A pair of members is compared in the methods that have both. The methods disagree on it if two put it in opposite orders, each by more than any stated margin, and it's otherwise too close to tell if one is within that margin. Signs are counted likewise. A percentage is null where the mean size is within the margin. Agreement between methods doesn't show that they're right.", "quantities": [{"quantity": "the reaction's energy, in eV", "methods_and_checks": ["Plane-wave PAW DFT. rev-vdW-DF2 made the structures and vibrations, from starts that learned potentials proposed, and r²SCAN+rVV10, optB88-vdW and RPBE are single points on those structures. optB88-vdW is close kin to rev-vdW-DF2, so their agreement shows little, and RPBE has no dispersion, so it binds large fragments too weakly. A star marks what is adsorbed. Each fragment is alone in its cell on a clean face, where a film that grows is crowded and rough. Energies are electronic, with no zero-point energy unless they say so. Against 9 binding energies of H, O and small molecules on Ru, Rh and Ir, derived from measurements, the mean absolute error was 0.33 eV (29% of the mean size) in rev-vdW-DF2, 0.49 (43%) in r²SCAN+rVV10, 0.33 (29%) in optB88-vdW and 0.29 (25%) in RPBE. In rev-vdW-DF2, all of them were too strong. RPBE's error is mostly that of NH₃ and two alkanes, which it binds too weakly or not at all. In rev-vdW-DF2, 7 differences between them of over 0.2 eV (0.61 on average) were 25% off, and 100% had the right sign. So rev-vdW-DF2 missed our pass mark (0.2 eV and 25%, with differences under 50% off and 85% right in sign). Trends between faces are barely tested. No measured case had a halogen, a precursor or a large ligand, or was on Mo or a compound. In all 26 whole reactions that were checked against tabulated enthalpies (of metal halides, carbonyls and RuO₄), all four methods put the way from the gaseous precursor to the film too far uphill, by a mean 1.6 to 1.9 eV a molecule (47% to 57% of the mean size). Their spread doesn't show this error, and how it's shared among the steps is unknown."], "members": [{"member": "Ir(111)", "rev-vdW-DF2": -0.12, "r²SCAN+rVV10": -0.11, "optB88-vdW": -0.2, "RPBE": -0.58}, {"member": "IrAl(110)", "rev-vdW-DF2": -0.66, "r²SCAN+rVV10": -0.68, "optB88-vdW": -0.78, "RPBE": -0.76}], "agreement": {"margin": 0.05, "all methods but RPBE": {"on_each_member's_sign": {"agree": 2, "disagree": 0}, "on_each_pair's_order": {"agree": 1, "disagree": 0}}, "all methods": {"on_each_member's_sign": {"agree": 2, "disagree": 0}, "on_each_pair's_order": {"agree": 1, "disagree": 0}}, "r²SCAN+rVV10 against rev-vdW-DF2": {"on_each_member's_sign": {"agree": 2, "disagree": 0}, "on_each_pair's_order": {"agree": 1, "disagree": 0}, "mean_difference": -0.005, "mean_absolute_difference_as_percent_of_the_mean_size": 3.8, "mean_absolute_difference_in_changes_between_members_as_percent_of_their_mean_size": 5.6}, "optB88-vdW against rev-vdW-DF2": {"on_each_member's_sign": {"agree": 2, "disagree": 0}, "on_each_pair's_order": {"agree": 1, "disagree": 0}, "mean_difference": -0.1, "mean_absolute_difference_as_percent_of_the_mean_size": 25.6, "mean_absolute_difference_in_changes_between_members_as_percent_of_their_mean_size": 7.4}, "RPBE against rev-vdW-DF2": {"on_each_member's_sign": {"agree": 2, "disagree": 0}, "on_each_pair's_order": {"agree": 1, "disagree": 0}, "mean_difference": -0.28, "mean_absolute_difference_as_percent_of_the_mean_size": 71.8, "mean_absolute_difference_in_changes_between_members_as_percent_of_their_mean_size": 66.7}}}, {"quantity": "the barrier, as the rise from the reactants to the highest of them, the top and the products, in eV", "methods_and_checks": ["Plane-wave PAW DFT. rev-vdW-DF2 made the structures and vibrations, from starts that learned potentials proposed, and r²SCAN+rVV10, optB88-vdW and RPBE are single points on those structures. optB88-vdW is close kin to rev-vdW-DF2, so their agreement shows little, and RPBE has no dispersion, so it binds large fragments too weakly. A star marks what is adsorbed. Each fragment is alone in its cell on a clean face, where a film that grows is crowded and rough. Energies are electronic, with no zero-point energy unless they say so. Against 15 barriers of small molecules on Ru, Rh, Ir and NiAl, derived from measurements (three are those of functionals that match molecular beams, one of them RPBE), the mean absolute error was 0.41 eV (46% of the mean size) in rev-vdW-DF2, 0.50 (55%) in r²SCAN+rVV10, 0.35 (39%) in optB88-vdW and 0.16 (18%) in RPBE. On average rev-vdW-DF2 put the 7 from the gas 0.56 eV (77%) too low, the 5 splittings on the surface 0.29 eV (31%) too low and the 3 recombinations 0.28 eV (22%) too high. In rev-vdW-DF2, 29 differences between them of over 0.2 eV (0.87 on average) were 58% off, and 86% had the right sign. So rev-vdW-DF2 missed our pass mark (0.2 eV and 25%, with differences under 50% off and 85% right in sign). RPBE met it. Trends between faces are barely tested. No measured case had a halogen, a precursor or a large ligand, or was on Mo or a silicide. In all 26 whole reactions that were checked against tabulated enthalpies (of metal halides, carbonyls and RuO₄), all four methods put the way from the gaseous precursor to the film too far uphill, by a mean 1.6 to 1.9 eV a molecule (47% to 57% of the mean size). Their spread doesn't show this error, and how it's shared among the steps is unknown."], "members": [{"member": "Ir(111)", "rev-vdW-DF2": 0.28, "r²SCAN+rVV10": 0.29, "optB88-vdW": 0.27, "RPBE": 0.25}, {"member": "IrAl(110)", "rev-vdW-DF2": 0.48, "r²SCAN+rVV10": 0.56, "optB88-vdW": 0.45, "RPBE": 0.68}], "agreement": {"margin": 0.05, "all methods but RPBE": {"on_each_member's_sign": {"agree": 2, "disagree": 0}, "on_each_pair's_order": {"agree": 1, "disagree": 0}}, "all methods": {"on_each_member's_sign": {"agree": 2, "disagree": 0}, "on_each_pair's_order": {"agree": 1, "disagree": 0}}, "r²SCAN+rVV10 against rev-vdW-DF2": {"on_each_member's_sign": {"agree": 2, "disagree": 0}, "on_each_pair's_order": {"agree": 1, "disagree": 0}, "mean_difference": 0.045, "mean_absolute_difference_as_percent_of_the_mean_size": 11.8, "mean_absolute_difference_in_changes_between_members_as_percent_of_their_mean_size": 35.0}, "optB88-vdW against rev-vdW-DF2": {"on_each_member's_sign": {"agree": 2, "disagree": 0}, "on_each_pair's_order": {"agree": 1, "disagree": 0}, "mean_difference": -0.02, "mean_absolute_difference_as_percent_of_the_mean_size": 5.3, "mean_absolute_difference_in_changes_between_members_as_percent_of_their_mean_size": 10.0}, "RPBE against rev-vdW-DF2": {"on_each_member's_sign": {"agree": 2, "disagree": 0}, "on_each_pair's_order": {"agree": 1, "disagree": 0}, "mean_difference": 0.085, "mean_absolute_difference_as_percent_of_the_mean_size": 30.3, "mean_absolute_difference_in_changes_between_members_as_percent_of_their_mean_size": 115.0}}}]}